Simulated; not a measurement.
{"formula": "BaRhPuO6", "space_group": "P-31c", "property": "magnetic ordering temperature, exchange couplings and magnons", "method": {"name": "r²SCAN+U (U = 1 eV on Pu) fit to collinear orders' energies, with a classical Monte Carlo", "program": "The DFT code and UppASD 6.0.2", "known_error": "Our tests had too few crystals with such spins to give its error."}, "notes": ["These values belong to the calculated collinear order, which may well not be the real one, and another order would have others.", "The couplings are from the energies of collinear orders, with the relaxed crystal held. 10 runs were made, in cells of up to 36 atoms. The k-meshes have 36 to 75 points.", "The Curie–Weiss temperature is much rougher than an ordering temperature, and can have the wrong sign where couplings compete.", "With the same couplings, quantum spins S would have mean-field and Curie–Weiss temperatures (S + 1)/S times as large as these classical ones.", "With a U the couplings and magnons may still be too strong. Classical spins order too low, which can hide that in the temperature.", "The remaining notes are on the crystal's structure and ground state.", "With spin–orbit coupling a gap in r²SCAN+U is usually too narrow, so it needn't be nearer the real one than the gap without.", "r²SCAN+U can choose the wrong magnetic order, or give one to a crystal that really has none."], "caution": "Some of these results are doubtful; see the notes after them.", "structure": {"cell": {"a": 5.249, "c": 11.997}, "sites": [["Ba", "2b", 0, 0, 0], ["Rh", "2c", "1/3", "2/3", 0.25], ["Pu", "2d", "2/3", "1/3", 0.25], ["O", "12i", 0.0018, 0.3633, 0.1554]], "relaxed_in": "r²SCAN+U (U = 1 eV on Pu)", "starting_structure": "a calculated one from the Alexandria database"}, "values": {"neel_temperature_K": null}, "ground_state": {"method": "r²SCAN+U", "program": "dft", "energy_above_hull_meV_per_atom": 127, "magnetic_order": "antiferromagnetic", "kind_of_order_is_decided_in_this_method": false}, "notes_on_the_results": {"notes": ["Because of the f moments of Pu, none of the figures below is given as a value.", "They are fitted to E = −Σ J e·e over pairs of unit vectors, so a positive J favours parallel spins. There are 3 couplings, out to 8.5 Å, which take in those of longer bonds. The fit misses the energies by 0.00 meV per spin, where those energies span 4.4 meV per spin. The spins are Pu 1.0 μB, as their shares of the net moment when all are parallel. Spin–orbit coupling is left out, and the functional describes the f moments of Pu badly, so what follows may be far from the truth.", "The chief couplings in meV, each with the first atom's number of such neighbours and how their spins lie: Pu–Pu +1.01 (6 at 5.25 Å, parallel), +0.01 (6 at 6.72 Å, opposed), −0.07 (6 at 8.53 Å, opposed).", "All of one atom's couplings add up to: Pu +6.45 meV. In such a sum each counts as positive where it favours this order. In the model, parallel spins lie 0.37 meV per spin above this order, with the structure held.", "In the model this order is stable against every small turn, so no spiral, canting or other order lies lower.", "In a classical Monte Carlo (UppASD) it orders at 17 K, against 25 K in mean field. The Curie–Weiss temperature is +22 K for these classical spins.", "Magnons, by UppASD's linear spin-wave theory without anisotropy: their band is 19 meV wide, and long waves travel at 1.8 km/s in the fastest direction and 0.67 in the slowest.", "The remaining notes are on the crystal's structure and ground state.", "The ground state's moments on plutonium are the spins alone, without the orbital moments that spin–orbit coupling brings. The real moments on plutonium, and their order, may be quite different, or they may vanish.", "The magnetic order is undecided, since the lowest states are too close to rank with confidence."]}, "run_times": {"this_property": ["r²SCAN+U single point, 2 runs (18 atoms, 75 k-points, spin-polarised): 1.8 min each on 4 vCPUs (Intel Xeon).", "r²SCAN+U single point, 8 runs (36 atoms, spin-polarised): from 61 s to 3.1 min (both of those: 36 k-points) on 16 vCPUs (Intel Xeon), summing to 12 min.", "UppASD, classical Heisenberg Monte Carlo temperature scan with the model's ground state and spin waves (2 spins and 18 couplings per cell, supercells of some thousands of spins): 26 s on 16 vCPUs (AMD EPYC).", "Together these used 3.5 vCPU-hours."]}}